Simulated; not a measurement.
{"formula": "KUSiO5(OH)", "space_group": "P2_1", "property": "refractive index and optical absorption", "method": {"name": "r²SCAN by independent particles, moved to HSE06's gap, without excitons, local fields, phonons or spin–orbit coupling", "program": "dft", "known_error": "In our tests on 54 crystals with direct gaps over 1.2 eV, it missed the refractive index measured below the gap by 3% on average, while Abbe numbers were about a quarter too high, and absorption near the edge was often only half the measured."}, "notes": ["The onsets share the error of HSE06's gap.", "Coordinates of k are in the reciprocal axes of the conventional cell.", "The remaining notes are on the crystal's structure and ground state.", "Where empty 5f levels set the gap, that in r²SCAN can be far narrower than a hybrid functional's, and we haven't tested it against measurement.", "With spin–orbit coupling a gap in r²SCAN is usually too narrow, so it needn't be nearer the real one than the gap without."], "caution": "Some of these results are doubtful; see the notes after them.", "structure": {"cell": {"a": 6.609, "b": 7.063, "c": 6.604, "beta": 104.58}, "sites": [["K", "2a", 0.2231, 0, 0.0626], ["U", "2a", 0.1409, 0.6579, 0.5285], ["H", "2a", 0.382, 0.6206, 0.1303], ["Si", "2a", 0.3557, 0.1608, 0.5769], ["O", "2a", 0.1076, 0.6588, 0.2457], ["O", "2a", 0.1578, 0.6611, 0.8074], ["O", "2a", 0.1918, 0.9833, 0.5296], ["O", "2a", 0.1892, 0.3345, 0.5325], ["O", "2a", 0.4767, 0.1687, 0.8278], ["O", "2a", 0.4868, 0.6564, 0.5726]], "relaxed_in": "r²SCAN", "starting_structure": "a calculated one from the Alexandria database"}, "values": {"refractive_index_at_long_wavelengths": 1.71, "electronic_permittivity": 2.91, "refractive_index_at_589_nm": 1.74, "refractive_index_at_589_nm_by_polarisation": {"along b": 1.71, "nearly perpendicular to the bc plane": 1.72, "at 7° from c": 1.78}, "birefringence_at_long_wavelengths": 0.086, "birefringence_at_589_nm": 0.072, "abbe_number": 31, "onset_of_direct_absorption_at_1_per_μm_eV": 4.38, "onset_above_band_gap_eV": 0.17, "onset_of_direct_absorption_at_10_per_μm_eV": 4.45, "direct_absorption_at_589_nm_per_μm": 0, "efficiency_of_an_ideal_solar_cell_0.5_μm_thick_by_direct_absorption_percent": 0.0}, "ground_state": {"method": "r²SCAN", "program": "dft", "energy_above_hull_meV_per_atom": 0, "magnetic_order": "none"}, "notes_on_the_results": {"notes": ["Every transition is moved up by 1.67 eV, which makes the least direct gap 4.22 eV, as in HSE06. That is also its band gap, to within 0.02 eV.", "The transition across r²SCAN's least direct gap, at the zone-boundary point k = (0.5, 0, 0), is forbidden or nearly so: its Kane energy 2|p|²/m is under 0.01 eV. No transition at that point up to 3.0 eV higher has a mean Kane energy of 1 eV.", "Some polarisation reaches 1 per μm at 4.32 eV, and at 5.39 eV all of them do, a spread of 1.07 eV. The first polarisation lies at 7° from a and the last nearly perpendicular to the ab plane, 88° apart.", "Up to 11 eV, the mean ε₂, smoothed by 0.1 eV, has peaks of 1.8 at 5.0 eV, 1.0 at 6.7 eV, 1.8 at 8.7 eV and 1.5 at 9.7 eV.", "With an empty 5f shell, the real absorption can begin far under HSE06's gap. UO₃'s begins about 1 eV under it (Wei et al., Chem. Sci. 16, 6744, 2025), and uranyl salts absorb from 2.5 eV (Skrodzki et al., Sci. Rep. 8, 11629, 2018), though our HSE06 gives UO₂F₂ a gap of 5.0 eV. If p, d or f levels of uranium form a band edge, spin–orbit coupling mixes them, which can brighten a weak or forbidden transition, though not one that parity forbids, and can shrink the spread between polarisations. r²SCAN misplaces the f levels of uranium, so the transitions from or to them are unreliable.", "Spin–orbit coupling, which is left out, narrows the least direct gap by 0.27 eV, and may move the onsets by as much.", "A uranyl group also absorbs light from about 2.5 eV (Skrodzki et al., 2018, Sci. Rep. 8, 11629), by an excitation within the group, which a band gap leaves out."]}, "run_times": {"this_property": ["HSE06 single point with band energies (20 atoms, 36 k-points, bands at 6 k-points): 2.3 min on 16 vCPUs (Intel Xeon).", "r²SCAN single point with independent-particle optics (20 atoms, 60 k-points, 151 bands, k·p interpolation between the k-points): 73 s on 4 vCPUs (AMD EPYC).", "r²SCAN single point with independent-particle optics (20 atoms, 60 k-points, 1 k-point for the optics, 57 empty bands): 36 s on 4 vCPUs (AMD EPYC).", "Together these used 44 vCPU-minutes."]}}